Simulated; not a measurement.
{"film": "amorphous Ga–Zn oxide (Ga:Zn = 1:5)", "defect": "one added H", "series": "Added H atoms in amorphous Ga–Zn oxide (Ga:Zn = 1:5), from site to site", "method": "Plane-wave PAW DFT in our DFT code, at the one k-point (¼, ¼, ¼) and at the film's own fixed lattice. r²SCAN found the structures, with the middle of a smooth cutoff at 330 eV in the searches and then at 540 eV. HSE06, DD-PBE0 and HISS are single points at those structures, at 510 eV. DD-PBE0 has 1/ε∞ = 0.288 of exact exchange, by the film's calculated ε∞, and HISS is a double range-separated hybrid. An even number of electrons was relaxed without spin, and then tested for a lower magnetic state in r²SCAN, but in the hybrids only at saddles with a narrow gap. \"HSE06, relaxed\" is no single point, but has each structure converged again in HSE06. At each charge DFT relaxed starting structures about the site, and for a full shell that stayed there a learned potential proposed more. The lowest form at the site was taken, which needn't be the lowest in the cell. Where hops were searched, it then settled, step by step, into any lower minimum that it reaches with its electrons kept, either over less than 0.2 eV or, if that minimum is no hop away, by a way no higher than its lowest hop. Values are for the settled form unless they say otherwise. H was searched throughout one sphere, of radius 3.5 Å about an O, so its forms lie at different places. At +1 it's a hydroxyl. At −1 it was searched as H⁻ on metal, and separately as a hydroxyl beside two electrons that metals trap within 4.2 Å of the H, and a level takes the lower of those in each method unless it says otherwise. That second search mostly began by drawing two metals together as the O between them made way. It had no learned potential, hops or settling, so how fast its form arises is unknown, and charge 0 wasn't started from it. A formation energy has the Fermi level at the conduction edge, counts O from ½O₂ and H from ½H₂ at rest, and has Kumagai and Oba's correction for a charge's images. A level (q/q′) is the Fermi level at which those charges tie. Levels are counted from the same method's conduction edge in the perfect cell, with its atoms at rest, so a negative one is in the gap and a positive one in the band. That edge is at Γ, from a 2×2×2 mesh. Electrons that spread over more than a quarter of the atoms are the band's, and give no value. Atoms' shares and charges, lengths and harmonic wavenumbers are r²SCAN's. A free energy adds the ideal gas and three modes for each atom that comes or goes, and no other change in the film's vibrations or edges. To see whether the glass itself had relaxed, each full shell's form was undone, with any missing O put back in the best of up to 25 holes. A form one hop away wasn't, and may include such a gain. It's the end of one of the lowest few hops, and others may end lower. In, Ga and Zn count as bonded to O within 2.65, 2.35 and 2.5 Å, and to H within 2.45, 2.2 and 2.25. A bond to O is broken or made if it passes that by 0.15 Å on both sides. Coordinates are in Å from the O, the vacant site, the H or the middle of two H.", "film's_making": "The film is modelled by 7 cubic, periodic and stoichiometric cells of 150 atoms, with no surface and no hydrogen of their own. A learned potential cooled each from a melt, at 30 K/ps from 1,900 to 700 K, at no pressure. Most compositions were cooled more slowly, but those like this one then tend to crystallise. 1 more of this film's cells was dropped for beginning to crystallise. r²SCAN relaxed the cells to zero pressure, though a cube keeps a shear stress of about 1 GPa, and aged them: it put a vacancy (neutral, and +2) or a proton at each O, or a hydride beside each metal atom, relaxed, undid that and relaxed again, and kept any form that was over 0.04 eV lower with no O–O or metal–metal bond. A wider search can still find lower ones. A sputtered or ALD film isn't made so, and its structure may differ.", "known_errors": "At 34 sites r²SCAN's search was repeated with twice the effort and another seed. Of their 60 forms, 49 kept their energy within 0.05 eV. Seven came out lower, by up to 0.4 eV (about 30% of r²SCAN's gap), and four higher, by up to 0.75. Forms in five compositions were relaxed again in cells eight times as large, in r²SCAN at the lower cutoff and with no new search. Some bare vacancies then gave their electrons to the band, and fell by 0.4 to 1.5 eV (30% of r²SCAN's gap or more), so the small cell can hold forms that a film wouldn't. They were all three neutral ones whose filled level lay within 0.3 eV of the conduction edge, three of 13 from there to 0.7, and seven of nine at +1 within 0.6, but none of 13 deeper forms. With electrons kept at the defect, 39 levels moved by 0.05 eV (root mean square; 4% of that gap), and 81 formation energies by 0.06, but 20 others, in which more than five atoms move over 0.5 Å, by 0.18 (15%). At the same structures, 16 r²SCAN levels differed in VASP by 0.04 eV, and 40 formation energies by 0.07 (root mean squares; 3 and 5% of the gap). From each method's conduction edge, 29 levels lay on average 0.57 eV higher in r²SCAN than in the RPA with G₀W₀'s edge, and 0.40 higher in HSE06 (19 and 14% of G₀W₀'s gap). DD-PBE0's and HISS's differed from the RPA's by 2 and 5% of it (root mean squares), though their gaps are 17% wider. Those tests were made before the hydroxyl was searched at −1. With about twice the starts its energy stayed within 0.05 eV at 17 of 24 sites, fell at six, by up to 0.3 eV (about 25% of r²SCAN's gap), and rose at one, by 0.4. A site then also starts from the whole cell's other minima, which lowered about one in eight, by a median of 0.3 eV and up to 1.2. Others may be missed by as much. In cells eight times as large, 20 forms with two electrons trapped beside one H were relaxed again too. Five of the nine whose filled level lay over r²SCAN's conduction edge or within 0.3 eV of it gave them to the band, but none of 11 deeper ones. With their electrons kept, their levels moved by 0.05 eV (root mean square; 3% of r²SCAN's gap). With the hydroxyl, 13 r²SCAN levels differed in VASP by 0.02 eV (2% of the gap), and 11 lay on average 0.57 eV over the RPA's, HSE06's 0.36 over, DD-PBE0's 0.04 under and HISS's 0.06 over (19, 12, 1 and 2% of G₀W₀'s gap). The correction for images puts its whole charge at the H, which by a model of two point charges lowers its level by about 0.02 eV.", "lab_check": "We found no measured thermodynamic level or formation energy of this defect in an amorphous film, so those and their trends with composition are unchecked. r²SCAN and HSE06 make H a shallow donor in crystalline ZnO, In₂O₃ and β-Ga₂O₃, as H or muonium is observed to be, while DD-PBE0 and HISS put its (+1/−1) level 0.3 eV under β-Ga₂O₃'s conduction edge. In dense amorphous InGaZnO₄ each method makes the lowest H⁺ stabler than the lowest H⁻ up to the conduction edge, in all eight cells, and in HSE06 no neutral atom was stable at any of 58 sites, as measured carriers and muons imply. A hydroxyl beside two trapped electrons, which was searched after that check, is stabler than the cell's lowest H⁺ at the edge in one of them in DD-PBE0 and HISS, and in none in r²SCAN or HSE06. With no bar set, H⁻'s filled level there (at the 50 or so sites where it stood out from the valence band) was on average 27% shallower in HSE06 than a measured state that grows with H but may be OH's, and 3 to 6% deeper in HISS and DD-PBE0. Five of hydrogen's harmonic wavenumbers in crystalline ZnO and In₂O₃ were 5.3% from measured ones in r²SCAN (root mean square, with the stretches' anharmonicity taken out), which just misses our bar of 5%. HSE06's gap of amorphous InGaZnO₄ is 21% under measured ones, and DD-PBE0's and HISS's are 8 to 9% over.", "cell": {"atoms": "Ga12 Zn60 O78", "side_Å": 12.41, "film's_density_g/cm³": 5.27}, "site": "cell 3, site 146, an O that was chosen at random, apart from its cell's others", "cell's_gap_eV": {"r²SCAN": 1.32, "HSE06": 2.51, "DD-PBE0": 3.58, "HISS": 3.39, "HSE06, relaxed": 2.53}, "calculated_static_permittivity_in_the_correction": 11.1, "charges": [{"charge": "+1", "starting_structures": "50, of which 17 went to another place or bonding", "hydrogen_is": "a hydroxyl", "hydrogen": [{"nearest_O_Å": 0.975, "next_O_Å": 2.21, "between_those_O_Å": 3.18, "nearest_O's_metals": "Zn at 2.02 Å (4 O), Zn at 2.06 Å (5 O), Zn at 2.06 Å (4 O)", "Bader_charge_e": 0.58}], "from_the_chosen_site_Å": 1.61, "film's_change": {"furthest_move": "Zn by 0.86 Å", "move_over_0.5_Å": "3 Zn, 1 Ga and 1 O", "bonds_broken": "1 Ga–O and 2 Zn–O", "bonds_made": "1 Ga–O and 3 Zn–O"}, "atoms_within_3.5_Å_xyz": "H 0.00 0.00 0.00; O 0.53 0.81 -0.12; O -1.36 -1.74 0.15; Zn 2.40 0.11 -0.40; Zn -0.07 1.41 -1.99; Zn 0.00 2.06 1.43; Zn 0.24 -2.52 -0.54; O 1.66 -1.48 -1.40; Zn -1.62 -1.15 1.96; O -1.64 0.31 -2.25; Zn -2.64 -0.75 -0.95; O -1.43 0.63 2.64; O 3.06 -0.59 1.32; O 1.12 1.44 2.88; O 0.29 -1.65 3.04", "H's_wavenumbers_cm⁻¹": [3567, 914, 836], "formation_energy_eV": {"r²SCAN": -0.56, "HSE06": -0.27, "DD-PBE0": 0.19, "HISS": 0.12, "HSE06, relaxed": -0.26}, "of_which_the_images'_correction_in_r²SCAN_eV": 0.09, "to_add_for_a_free_energy_eV": {"for its H, against 0.05 bar of H₂": {"100 °C": 0.45}}}, {"charge": "0", "searched_without": "any start from the hydroxyl beside trapped electrons, which with one electron may be a form too, and the lowest", "starting_structures": "2, of which 1 gave electrons to the conduction band", "hydrogen_is": "H on metal", "hydrogen": [{"nearest_O_Å": 2.489, "its_metals": "Zn at 1.82 Å (4 O), Zn at 1.84 Å (4 O)", "Bader_charge_e": -0.23}], "from_the_chosen_site_Å": 2.71, "film's_change": {"furthest_move": "Zn by 0.24 Å"}, "formation_energy_eV": {"r²SCAN": 1.78, "HSE06": 2.22, "DD-PBE0": 2.29, "HISS": 2.42, "HSE06, relaxed": 2.17}}, {"charge": "−1", "searched_as": "H⁻ on metal", "starting_structures": "45, of which 9 went to another place or bonding", "hydrogen_is": "H on metal", "hydrogen": [{"nearest_O_Å": 2.582, "its_metals": "Zn at 1.77 Å (4 O), Zn at 1.78 Å (4 O)", "Bader_charge_e": -0.47}], "from_the_chosen_site_Å": 2.8, "film's_change": {"furthest_move": "Zn by 0.30 Å"}, "atoms_within_3.5_Å_xyz": "H 0.00 0.00 0.00; Zn -0.67 -1.30 -1.01; Zn 1.35 0.60 0.99; O 0.23 -0.38 -2.54; O 0.30 2.35 1.05; O 0.28 -0.18 2.60; Zn 0.15 -1.94 1.78; O 0.35 -2.68 0.02; Zn -1.00 1.29 2.26; Zn -2.59 0.87 -0.58; Zn -0.16 2.72 -0.85; O -2.60 -1.13 -0.42; O 2.76 0.63 -0.48; Zn 1.73 0.75 -2.20; O -2.73 0.76 1.37; O -1.61 2.00 -1.87", "H's_wavenumbers_cm⁻¹": [1370, 700, 670], "highest_filled_Kohn–Sham_level_with_over_8%_on_H,_where_near_or_over_the_valence_edge_eV": {"r²SCAN": -0.73, "HSE06": -1.71, "DD-PBE0": -2.74, "HISS": -2.43, "HSE06, relaxed": -1.75}, "formation_energy_eV": {"r²SCAN": 0.99, "HSE06": 0.84, "DD-PBE0": 0.39, "HISS": 0.54, "HSE06, relaxed": 0.82}, "of_which_the_images'_correction_in_r²SCAN_eV": 0.13, "to_add_for_a_free_energy_eV": {"for its H, against 0.05 bar of H₂": {"100 °C": 0.28, "250 °C": 0.4}}}, {"charge": "−1", "searched_as": "a hydroxyl beside two trapped electrons", "starting_structures": "84, of which 32 gave electrons to the conduction band and 14 went to another place or bonding, but the structure given came from the searches for H⁻ and its hops", "hydrogen_is": "a hydroxyl", "hydrogen": [{"nearest_O_Å": 0.993, "next_O_Å": 2.9, "between_those_O_Å": 2.81, "nearest_O's_metals": "Zn at 2.03 Å (4 O), Zn at 2.07 Å (5 O), Zn at 2.24 Å (4 O)", "Bader_charge_e": 0.49}], "trapped_electrons": {"of_the_highest_filled_level": "Zn with 3 O has 13% (and gains 0.58 e), Zn with 3 O has 11% (and gains 0.33 e), Zn with 3 O has 9% (and gains 0.22 e)", "closest_of_those_metals": "Zn–Zn at 2.42 Å, against 2.75 in the perfect film"}, "from_the_chosen_site_Å": 3.3, "film's_change": {"furthest_move": "O by 1.31 Å", "move_over_0.5_Å": "4 O and 3 Zn", "bonds_broken": "5 Zn–O", "bonds_made": "1 Zn–O"}, "atoms_within_3.5_Å_xyz": "H 0.00 0.00 0.00; O -0.35 -0.70 -0.61; Zn 0.53 2.15 0.04; Zn -0.44 0.55 -2.20; Zn -1.48 -1.30 1.23; Zn 1.18 -2.04 -0.20; Zn 2.09 0.52 1.27; Zn -0.46 1.59 2.18; O 0.00 -2.43 1.58; O -1.86 0.24 2.23; O -0.15 2.43 -1.78; O 2.47 -1.43 1.21; O 1.39 0.52 -2.97; O 2.48 -1.60 -1.67; O 3.22 1.04 -0.33; Ga 2.87 0.24 -1.89; O -1.25 3.05 1.04; O -3.15 -1.51 0.19", "H's_wavenumbers_cm⁻¹": [3107, 1012, 794], "trapped_electrons'_Kohn–Sham_level_eV": {"r²SCAN": -0.18, "HSE06": -0.82, "DD-PBE0": -1.75, "HISS": -1.3, "HSE06, relaxed": -0.8}, "formation_energy_eV": {"r²SCAN": 1.47, "HSE06": 1.27, "DD-PBE0": 0.84, "HISS": 0.97, "HSE06, relaxed": 1.26}, "of_which_the_images'_correction_in_r²SCAN_eV": 0.12, "relaxed_at_+1,_in_r²SCAN_at_the_lower_cutoff": {"over_the_form_given_at_+1_eV": 0.43, "film's_furthest_atom_from_its_first_place_Å": 0.95}}], "level_(+1/−1)_from_the_conduction_edge_eV": {"r²SCAN": 0.78, "HSE06": 0.55, "DD-PBE0": 0.1, "HISS": 0.21, "HSE06, relaxed": 0.54}, "that_level_with_each_form_at_−1_eV": {"searched as H⁻ on metal": {"r²SCAN": 0.78, "HSE06": 0.55, "DD-PBE0": 0.1, "HISS": 0.21, "HSE06, relaxed": 0.54}, "searched as a hydroxyl beside two trapped electrons": {"r²SCAN": 1.02, "HSE06": 0.77, "DD-PBE0": 0.33, "HISS": 0.42, "HSE06, relaxed": 0.76}}, "stable_charge_at_the_conduction_edge,_before_any_hop": {"r²SCAN": "+1", "HSE06": "+1", "DD-PBE0": "+1", "HISS": "+1", "HSE06, relaxed": "+1"}, "those_methods_agree_on_it": true, "notes": ["At charge +1, the film doesn't go back once the defect is undone, but in r²SCAN stays 0.39 eV over where it began.", "In the second form at −1, in r²SCAN, the highest filled level lies over the conduction edge or within 0.3 eV of it, so in a larger cell the band may take its electrons."], "note_on_the_runs": "A run of rough relaxations has up to four, with the time of all and the steps of the longest.", "run_times": ["rough r²SCAN relaxations of a search, in our DFT code, 54 runs (150 to 151 atoms): 55 to 2,133 s each on 4 vCPUs (AMD EPYC, Intel Xeon).", "relaxations with a learned potential, and not DFT, 2 runs (151 atoms): 5 to 6 s each on one shared H100.", "r²SCAN relaxation and single point, in our DFT code, 6 runs (150 to 151 atoms): 174 to 410 s each on 8 vCPUs (Intel Xeon).", "single points in HSE06, DD-PBE0, HISS, with the search for lower states, in our DFT code, 5 runs (150 to 151 atoms): 37 to 101 s each on one H100.", "HSE06 relaxation and single point, in our DFT code, 5 runs (150 to 151 atoms): 21 to 55 s each on one H100.", "r²SCAN force constants by finite differences, in our DFT code, 3 runs (151 atoms): 140 to 589 s each on 8 vCPUs (AMD EPYC, Intel Xeon).", "the molecule H₂ in each method, in our DFT code (2 atoms): 46 s on one H200.", "single points in r²SCAN, HSE06, DD-PBE0, HISS, with the search for lower states, in our DFT code (150 atoms): 154 s on one H100.", "single points in HSE06, with the search for lower states, in our DFT code (150 atoms): 33 s on one H100."]}